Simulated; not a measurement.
{"formula": "CdTe", "space_group": "F-43m", "property": "a dopant's or impurity's charge states, levels and formation energy", "of": {"defect": "interstitial Pd"}, "series": ["Guests between the atoms in CdTe (F-43m)", "Pd between the atoms in different crystals"], "results": {"r²SCAN+rVV10": {"method": {"name": "r²SCAN+rVV10 supercell at one k-point, searched from several starting structures in PBEsol, corrected for its size, and set against HSE06's band edges, with the energies of the states that are stable or nearly so from a larger supercell of 128 atoms at four k-points", "program": "VASP 6.6.1 for the supercells and the alignment of the band edges, and our DFT code for the host's permittivities, gap in HSE06 and competing phases, with our own scripts for the search, the relaxations and the size correction", "known_error": "As it's run here, against 10 measured levels of interstitials (all in Si or Ge), this method was 0.08 eV off on average, or 7% of the gap (18% at worst), where guessing mid-gap is 27% off. Any that it didn't find in the gap (2) count as at its edge. That passed our mark. As it's run here, against 33 measured levels of 4d and 5d metals on a site (21 in Si or Ge), this method was 0.18 eV off on average, or 14% of the gap (35% at worst), and mostly too high, where guessing mid-gap is 26% off. Any that it didn't find in the gap (5) count as at its edge. That passed our mark. The tests of the method as it's run here weren't blind: the calculation, and our rules for which values count, were refined after results on those cases had been seen, though nothing was fitted to them. Formation energies were checked only for 8 interstitial 3d metals in Si, and were 0.43 eV (16%) from measured ones on average, and mostly too low.", "formation_energies": "They are VASP's, all lowered by 0.06 eV, which is our DFT code's difference from it on single points at a charge of 0, each with its own elements. That is because VASP's PAW files here are lighter."}, "values": {"host_band_gap_in_HSE06_eV": 1.57, "stable_charges": [1, 0], "further_charges_may_be_stable": true, "transition_levels": [{"charges": "+1/0", "above_valence_band_eV": 0.34, "below_conduction_band_eV": 1.24}], "formation_energy_with_fermi_level_at_valence_band_top_eV": {"+2": 1.11, "+1": 0.77, "0": 1.1}, "formation_energy_with_fermi_level_in_mid_gap_eV": 1.1, "growth_for_these_energies": {"favours_the_defect": "most", "chemical_potentials_from_elements_at_0_K_eV": {"Pd": -0.35}, "in_equilibrium_with": ["solid Pd₃Te₂ from OQMD", "solid PdCd from the Materials Project"]}, "unpaired_electrons": {"+1": 1, "0": 0}, "capture_of_a_carrier": {"check_of_the_relaxation_energy": {"method": "r²SCAN+rVV10 in VASP, on its own structures, corrected for each cell's size", "in_the_first_supercell_at_one_k_point_eV": 0.14, "in_128_atoms_with_four_k_points_eV": 0.12, "note": "With those four the defect's level is a partly filled band, which can hide a real Jahn–Teller distortion, so that cell's value may itself be too low."}, "charge_before": 1, "captures": "electron", "zero_phonon_line_eV": 1.24, "relaxation_energy_eV": 0.14, "mean_phonon_energy_meV": 15, "huang_rhys_factor": 9.0, "classical_barrier_to_nonradiative_capture_eV": 2.25, "emission_peak_if_radiative_eV": 1.1, "emission_width_at_300_K_eV": 0.2}}, "bader_charges": {"method": "Bader's partition of r²SCAN+rVV10's density in our DFT code, on VASP's structures and spins, in units of e. They are usually much smaller than formal charges.", "by_the_cell's_charge": {"+1": {"guest": -0.19, "nearest_neighbours": [{"element": "Cd", "count": 3, "mean_charge": 0.61, "in_the_perfect_crystal": 0.61}, {"element": "Te", "count": 3, "mean_charge": -0.48, "in_the_perfect_crystal": -0.61}]}, "0": {"guest": -0.28, "nearest_neighbours": [{"element": "Cd", "count": 3, "mean_charge": 0.61, "in_the_perfect_crystal": 0.61}, {"element": "Te", "count": 3, "mean_charge": -0.55, "in_the_perfect_crystal": -0.61}]}}}, "second_code": {"method": "Our DFT code repeated the stable states in r²SCAN+rVV10 as single points on VASP's structures and spins, with its own PAW files and its own energies of the elements. It then searched each for a lower electronic state, with the spin free and the atoms held. The structures, the band edges, any change in a larger supercell and any hydrogen-like estimate are taken from the first calculation, so those aren't checked.", "levels_above_valence_band": {"(+1/0)": {"VASP_eV": 0.34, "dft_eV": 0.34, "difference_as_percent_of_the_gap": -0.1}}, "formation_energy_from_the_elements_in_mid_gap": {"VASP_eV": 0.81, "dft_eV": 0.75, "difference_as_percent": -7.3}, "search_by_charge": {"+1": "It found no state more than 0.05 eV lower.", "0": "It found no state more than 0.05 eV lower."}}, "g0w0": {"method": "Our DFT code ran G₀W₀ from r²SCAN, without spin–orbit coupling, on the host's own cell, with a k-mesh of 4×4×4, and on the defect's closed shells, with the supercell's 54 sites and one k-point. A closed shell's quasiparticle gives the level with the atoms held, and our own code corrects that for the cell's size, taking its charge as a point. VASP's energy of the relaxation that follows is added where an electron leaves, and subtracted where one arrives. A level that takes several electrons at once is the mean of its steps. These levels weren't converged in the cell's size or checked against measurements, and a d or f level can depend strongly on the functional from which G₀W₀ starts.", "host's_gap_eV": 1.75, "levels": {"(+1/0)": {"r²SCAN+rVV10's_level_as_percent_of_HSE06's_gap": 21, "G₀W₀'s_level_above_its_valence_band_eV": 0.36, "as_percent_of_its_gap": 21, "steps": [{"from_charge": 0, "to_charge": 1, "G₀W₀'s_level_with_the_atoms_held_eV": 0.25, "r²SCAN+rVV10's_relaxation_energy_eV": 0.11}]}}}}, "HSE06": {"method": {"name": "HSE06 supercell at one k-point, with the atoms relaxed from where r²SCAN+rVV10 left them after a search in PBEsol, and corrected for its size, with r²SCAN+rVV10's changes of energy in a larger supercell of 128 atoms at four k-points", "program": "Our DFT code, after the semilocal runs in VASP 6.6.1, with our own scripts for the search, the relaxations and the size correction", "known_error": "As it's run here, against 9 measured levels of interstitials (all in Si or Ge), this method was 0.13 eV off on average, or 12% of the gap (28% at worst), where guessing mid-gap is 26% off. Any that it didn't find in the gap (2) count as at its edge. That missed our pass mark, since it lacked over a fifth of the levels. It gave no value for 1 more. As it's run here, against 33 measured levels of 4d and 5d metals on a site (21 in Si or Ge), this method was 0.12 eV off on average, or 10% of the gap (32% at worst), and mostly too high, where guessing mid-gap is 26% off. Any that it didn't find in the gap (6) count as at its edge. That passed our mark. The tests of the method as it's run here weren't blind: the calculation, and our rules for which values count, were refined after results on those cases had been seen, though nothing was fitted to them."}, "values": {"host_band_gap_eV": 1.58, "stable_charges": [1, 0], "further_charges_may_be_stable": true, "transition_levels": [{"charges": "+1/0", "above_valence_band_eV": 0.24, "below_conduction_band_eV": 1.34}], "capture_of_a_carrier": {"check_of_the_relaxation_energy": {"method": "r²SCAN+rVV10 in VASP, on its own structures, corrected for each cell's size", "in_the_first_supercell_at_one_k_point_eV": 0.14, "in_128_atoms_with_four_k_points_eV": 0.12, "note": "With those four the defect's level is a partly filled band, which can hide a real Jahn–Teller distortion, so that cell's value may itself be too low."}, "charge_before": 1, "captures": "electron", "zero_phonon_line_eV": 1.34, "relaxation_energy_eV": 0.2, "mean_phonon_energy_meV": 15, "huang_rhys_factor": 13.1, "classical_barrier_to_nonradiative_capture_eV": 1.66, "emission_peak_if_radiative_eV": 1.14, "emission_width_at_300_K_eV": 0.24}}, "second_code": {"method": "For a random sample, VASP repeated this study in HSE06 with its own PAW files, from the same structures of r²SCAN's, which it relaxed. It shares the host's gap, the step from the supercell's k-point to the valence-band top, the permittivity and r²SCAN's changes in a larger supercell. It tried only the spins that r²SCAN had, and made no search for a lower state.", "levels_above_valence_band": {"(+1/0)": {"dft_eV": 0.24, "VASP_eV": 0.26, "difference_as_percent_of_the_gap": 1.4}}, "formation_energy_from_the_elements_in_mid_gap": {"dft_eV": 0.37, "VASP_eV": 0.38, "difference_as_percent": 4.6}}}, "DD-RSH-CAM": {"method": {"name": "DD-RSH-CAM supercell at one k-point, with the atoms relaxed from where r²SCAN+rVV10 left them after a search in PBEsol, and corrected for its size, with r²SCAN+rVV10's changes of energy in a larger supercell of 128 atoms at four k-points", "program": "Our DFT code, after the semilocal runs in VASP 6.6.1, with our own scripts for the search, the relaxations and the size correction", "known_error": "As it's run here, against 9 measured levels of interstitials (all in Si or Ge), this method was 0.23 eV off on average, or 20% of the gap (54% at worst), and mostly too high, where guessing mid-gap is 26% off. Any that it didn't find in the gap (2) count as at its edge. That missed our pass mark, since it lacked over a fifth of the levels. It gave no value for 1 more. As it's run here, against 31 measured levels of 4d and 5d metals on a site (21 in Si or Ge), this method was 0.17 eV off on average, or 13% of the gap (32% at worst), and mostly too high, where guessing mid-gap is 25% off. Any that it didn't find in the gap (6) count as at its edge. That passed our mark. It gave no value for 2 more. The tests of the method as it's run here weren't blind: the calculation, and our rules for which values count, were refined after results on those cases had been seen, though nothing was fitted to them."}, "values": {"host_band_gap_eV": 1.96, "stable_charges": [1, 0], "further_charges_may_be_stable": true, "transition_levels": [{"charges": "+1/0", "above_valence_band_eV": 0.42, "below_conduction_band_eV": 1.54}], "capture_of_a_carrier": {"check_of_the_relaxation_energy": {"method": "r²SCAN+rVV10 in VASP, on its own structures, corrected for each cell's size", "in_the_first_supercell_at_one_k_point_eV": 0.14, "in_128_atoms_with_four_k_points_eV": 0.12, "note": "With those four the defect's level is a partly filled band, which can hide a real Jahn–Teller distortion, so that cell's value may itself be too low."}, "charge_before": 1, "captures": "electron", "zero_phonon_line_eV": 1.54, "relaxation_energy_eV": 0.23, "mean_phonon_energy_meV": 15, "huang_rhys_factor": 15.0, "classical_barrier_to_nonradiative_capture_eV": 1.92, "emission_peak_if_radiative_eV": 1.32, "emission_width_at_300_K_eV": 0.26}}, "second_code": {"method": "For a random sample, VASP repeated this study in DD-RSH-CAM with its own PAW files, from the same structures of r²SCAN's, which it relaxed. It shares the host's gap, the step from the supercell's k-point to the valence-band top, the permittivity and r²SCAN's changes in a larger supercell. It tried only the spins that r²SCAN had, and made no search for a lower state.", "levels_above_valence_band": {"(+1/0)": {"dft_eV": 0.42, "VASP_eV": 0.45, "difference_as_percent_of_the_gap": 1.5}}}}}, "agreement": "The functionals r²SCAN+rVV10, HSE06 and DD-RSH-CAM agree that this defect can turn positive (a donor level), and that it is stable at a charge of +1 and 0. A level counts here however deep it is, and needn't dope the crystal. Further charges may be stable in each. The one level that can be compared is (+1/0): r²SCAN+rVV10, HSE06 and DD-RSH-CAM put it 22%, 15% and 21% of the way up their gaps, and differ by 7% of the gap. These results aren't independent: the hybrids start from r²SCAN+rVV10's structures and spins, or from each other's, and try no other charge, and r²SCAN+rVV10 takes HSE06's band edges.", "formation_energy_from_the_elements_in_mid_gap": {"about": "The guest comes from its element at 0 K, and any atom that it replaces returns to its own, so no compound limits their chemical potentials. The Fermi level is in the middle of HSE06's gap, and each method has its own lowest charge there. The elements have r²SCAN's structures and magnetic orders in each method, but for weak moments and moves worth under 0.05 eV, and any change that r²SCAN found in a larger supercell is added in each. Unless it's noted otherwise, the r²SCAN and rev-vdW-DF2 values are VASP's, shifted by our DFT code's difference from it on single points in r²SCAN. The HSE06 value comes from the same code and supercells as its levels, with no dispersion forces. The rev-vdW-DF2 value comes from single points in VASP on r²SCAN's structures and spins, at each charge within 0.5 eV of the lowest in r²SCAN. HSE06's and rev-vdW-DF2's formation energies haven't been checked against measurements. HSE06's value rests on elemental Pd, and a hybrid is poorly suited to a metal with partly filled d bands.", "r²SCAN+rVV10": {"program": "VASP, shifted towards our DFT code", "charge": 0, "energy_eV": 0.75}, "HSE06": {"program": "our DFT code", "charge": 0, "energy_eV": 0.37, "by_charge_with_fermi_level_at_valence_band_top_eV": {"+1": 0.13, "0": 0.37}}, "rev-vdW-DF2": {"program": "VASP, shifted towards our DFT code", "charge": 0, "energy_eV": 0.77}, "agreement": {"on_the_sign": "they agree", "spread_eV": 0.4, "spread_as_percent_of_the_mean_size": 63}}, "explaining_quantities": {"about": "These are for the first supercell, and the charges that came out stable, except those whose energy is only an estimate. Each functional relaxes from the last one's structure, and stops once it's predicted to gain under 8 meV more (16 in r²SCAN, after its first step), so distances may be a few hundredths of an Å off its own minimum, or still the last one's. One k-point can split bonds that should be equal, by as much as 6% for a soft centre in a narrow gap, and so a splitting of that size doesn't show a real distortion. A guest's move off its site may be false too. Orbitals are Kohn–Sham ones at the supercell's one k-point, which misses the band edges, and count from that functional's own valence-band top with no correction for the cell's charge, so they aren't transition levels. The nearest atoms needn't all be bonded.", "host_band_edges_on_r²SCAN+rVV10's_structure_with_the_mean_potentials_aligned": {"r²SCAN+rVV10": {"valence_band_top_eV": 0.0, "conduction_band_bottom_eV": 1.17}, "HSE06": {"valence_band_top_eV": -0.25, "conduction_band_bottom_eV": 1.32}}, "host_static_permittivity_in_r²SCAN_principal_values": [10.4, 10.4, 10.4], "r²SCAN+rVV10": {"moments_and_shares": "within VASP's atomic spheres", "by_charge": {"+1": {"no_atom_moved_in_this_functional": true, "nearest_atoms_Å": {"Te": [2.68, 2.69, 2.73], "Cd": [2.79, 2.83, 2.84]}, "largest_move_of_a_host_atom_Å": 0.16, "the_cell's_moment_μB": 1, "moment_on_the_guest_μB": 0.26, "highest_filled_orbital": {"eV": -0.05, "percent_on_the_guest": 10}, "lowest_empty_orbital": {"eV": 0.18, "percent_on_the_guest": 35}}, "0": {"nearest_atoms_Å": {"Te": [2.75, 2.75, 2.76], "Cd": [2.77, 2.78, 2.78]}, "largest_move_of_a_host_atom_Å": 0.09, "the_cell's_moment_μB": 0, "highest_filled_orbital": {"eV": 0.24, "percent_on_the_guest": 42}, "lowest_empty_orbital": {"eV": 2.09, "percent_on_the_guest": 2}}}}, "HSE06": {"moments_and_shares": "Hirshfeld's and Voronoi's, in our DFT code", "by_charge": {"+1": {"nearest_atoms_Å": {"Te": [2.69, 2.69, 2.72], "Cd": [2.82, 2.87, 2.87]}, "largest_move_of_a_host_atom_Å": 0.18, "the_cell's_moment_μB": 1, "moment_on_the_guest_μB": 0.34, "highest_filled_orbital": {"eV": -0.09, "percent_on_the_guest": 3}, "lowest_empty_orbital": {"eV": 0.58, "percent_on_the_guest": 30}}, "0": {"no_atom_moved_in_this_functional": true, "nearest_atoms_Å": {"Te": [2.75, 2.75, 2.76], "Cd": [2.77, 2.78, 2.78]}, "largest_move_of_a_host_atom_Å": 0.09, "the_cell's_moment_μB": 0, "highest_filled_orbital": {"eV": 0.16, "percent_on_the_guest": 22}, "lowest_empty_orbital": {"eV": 2.54, "percent_on_the_guest": 2}}}}, "DD-RSH-CAM": {"moments_and_shares": "Hirshfeld's and Voronoi's, in our DFT code", "by_charge": {"+1": {"nearest_atoms_Å": {"Te": [2.69, 2.7, 2.72], "Cd": [2.84, 2.89, 2.89]}, "largest_move_of_a_host_atom_Å": 0.17, "the_cell's_moment_μB": 1, "moment_on_the_guest_μB": 0.47, "highest_filled_orbital": {"eV": -0.11, "percent_on_the_guest": 1}, "lowest_empty_orbital": {"eV": 1.11, "percent_on_the_guest": 38}}, "0": {"nearest_atoms_Å": {"Te": [2.74, 2.74, 2.74], "Cd": [2.78, 2.79, 2.79]}, "largest_move_of_a_host_atom_Å": 0.08, "the_cell's_moment_μB": 0, "highest_filled_orbital": {"eV": 0.11, "percent_on_the_guest": 17}, "lowest_empty_orbital": {"eV": 2.93, "percent_on_the_guest": 2}}}}}, "structure": {"host": {"relaxed_in": "r²SCAN+rVV10", "relaxed_by": "our DFT code", "cell": {"a": 6.517}, "sites": [["Cd", "4a", 0, 0, 0], ["Te", "4c", 0.25, 0.25, 0.25]], "starting_structure": "a measured one from the Crystallography Open Database"}, "defect_in_r²SCAN+rVV10": {"supercell_vectors_Å": [[9.775, 0.0, -9.775], [0.0, 9.775, -9.775], [9.775, 9.775, 0.0]], "the_16_nearest_atoms_from_the_guest_by_charge_Å": {"+1": [["Te", -2.35, -0.89, -0.94], ["Te", 0.94, -0.91, 2.35], ["Te", 0.97, 2.36, -0.96], ["Cd", -0.69, -2.62, 0.69], ["Cd", -0.59, 0.71, -2.68], ["Cd", 2.69, 0.69, 0.6], ["Te", -2.29, 2.35, 2.32], ["Cd", -3.95, 0.77, 0.7], ["Cd", -0.66, 3.98, 0.69], ["Cd", -0.68, 0.75, 3.97], ["Te", 0.96, -4.2, -0.95], ["Cd", 2.59, -2.56, -2.57], ["Te", 0.99, -0.98, -4.26], ["Te", 4.27, -0.99, -0.97], ["Te", -2.29, 2.31, -4.21], ["Te", 4.21, 2.3, 2.3]], "0": [["Te", 0.93, -0.92, 2.42], ["Te", -2.41, -0.94, -0.94], ["Te", 0.93, 2.42, -0.95], ["Cd", -0.7, -2.58, 0.71], ["Cd", 2.59, 0.73, 0.7], ["Cd", -0.7, 0.71, -2.6], ["Te", -2.33, 2.34, 2.33], ["Cd", -3.96, 0.73, 0.71], ["Cd", -0.72, 0.74, 3.98], ["Cd", -0.71, 3.99, 0.71], ["Cd", 2.54, -2.53, -2.54], ["Te", 4.19, -0.93, -0.93], ["Te", 0.93, -4.21, -0.93], ["Te", 0.93, -0.93, -4.21], ["Te", 4.18, 2.34, 2.33], ["Te", -2.34, -4.18, 2.34]]}}}, "notes": {"on all the methods": ["Charges from +4 to 0 were calculated, in a supercell of 54 atoms whose images lie 13.8 Å apart. There, at one mean-value k-point, away from Γ, VASP relaxed 84 defect structures with PBEsol, and then, with r²SCAN+rVV10, the best at each charge that the defect held. A relaxation stops, often at its first step in the second functional, once it is predicted to gain under 4 meV more in the first or 8 meV in the second (16 after its first step), and that gain is counted. One that runs out of steps may have up to 50 meV left. The size correction (after Kumagai and Oba) uses a static permittivity of 10.4. Of the structures in PBEsol, 52 began from random places, at charges of +2, +1 and 0. An earlier best structure at each such charge was also relaxed further in PBEsol, towards a tolerance of 0.2 meV. Where PBEsol left other forms near the best there, the lowest few were relaxed in r²SCAN+rVV10 too. Last, three in PBEsol began from the best structure of a nearby charge. That stage, with its finds carried to nearby charges, lowered the first supercell's own state by 0.61 eV at +4 and 0.18 eV at +2. Since the first supercell's size can decide between close structures, three more of them, at charges of +1 and 0, were relaxed in r²SCAN+rVV10 in a larger one too. No clearly lower state came of that.", "Only its likeliest places and some random ones were calculated, so a lower one may have been missed.", "A guest that takes a host atom's site, and leaves that atom between the others, can count as this defect too, but the search often misses such forms. The values aren't compared with those of the two as separate defects, which may cost less.", "Only the nearest neighbours are listed, so longer bonds may be left out.", "Every value leaves out spin–orbit coupling, which in r²SCAN+rVV10 narrows the host's gap by 0.26 eV (22%).", "The host was relaxed with its symmetry kept. On a coarser k-mesh that both codes took, VASP's gap with the supercell's PAW files differs from our DFT code's in HSE06 by −0.092 eV (−5.8%), and in DD-RSH-CAM by −0.060 eV (−3.1%). The conduction-band bottom is set by our DFT code's gap, so depths below it from VASP's cells would change by as much against VASP's own.", "DD-RSH-CAM's share of exact exchange comes from the electronic permittivity in r²SCAN, and wasn't made self-consistent. Fitted to the screening in the random-phase approximation on r²SCAN's bands, its inverse range is 1.14 Å⁻¹.", "The search can still miss a lower structure. In 91 settled defects of a random sample, twelve further random starting structures at each charge that they held lowered the least energy at some Fermi level by over 0.1 eV in 11, in r²SCAN's first supercell. The median of those falls was 0.4 eV (17% of the gap), and the largest 1.9 eV. Counting unstable charges too, 27 of 424 states fell by over 0.1 eV. This record's search had one more round than was tested there, and how often that still misses a structure wasn't measured.", "At a charge of +2, the search's last stage replaced its earlier state, for a gain of under 0.5 eV. That earlier state could still be the lower in a larger supercell or a hybrid.", "To scale any error here, 0.1 eV is 6.3% of this crystal's gap in HSE06. The tests and other runs of ours that the methods' notes cite mostly used earlier builds of the programs."], "on r²SCAN+rVV10": ["Aligned by the mean electrostatic potential, HSE06's valence-band top lies 0.25 eV below r²SCAN+rVV10's, and its conduction-band bottom 0.15 eV above r²SCAN+rVV10's, whose gap is 1.17 eV with the supercell's settings. Unless it is said below, a deep level stays put while those edges move, so its depth changes by that edge's shift.", "With r²SCAN+rVV10, VASP also relaxed the states that are stable or nearly so in a larger supercell, of 128 atoms whose images lie 18.4 Å apart, and corrected them likewise. That changed their energies by +0.04 eV at +1 and +0.04 eV at 0. In that cell they and the perfect crystal were last relaxed with four k-points in place of one, which by itself changed their energies by up to 0.02 eV. The results include those changes, while the structures and the relaxation that follows a capture are the first cell's. Any other charge takes the change of the nearest one that was repeated. Counting from the valence-band top, the first cell alone gave (+1/0) at 0.34 eV.", "At a charge of +1, with one unpaired electron and 35% of the atoms' spin on one Pd, it has 3 Te at 2.68 to 2.73 Å and 3 Cd at 2.79 to 2.84 Å. At a charge of 0, it has 3 Te at 2.75 Å and 3 Cd at 2.78 Å.", "From its element at 0 K, whatever else that would form, it costs 0.35 eV less.", "At a charge of +1 the defect can capture an electron from the conduction-band bottom, which frees 1.24 eV. The atoms then move, by 3.0 amu^½ Å in mass-weighted distance, and give 0.14 eV to phonons, so the emission peaks at 1.10 eV. Of that relaxation, 0.05 eV is the correction for the cell's size, mostly for the ions' polarisation beyond it. The motion and its forces are only those within the cell. By the forces that set off that motion, the phonons' mean energy is 15 meV, and so the Huang–Rhys factor is 9.0. That makes the band 0.11 eV wide at half its height in the cold, and 0.20 eV at 300 K. The two states' parabolas cross 2.3 eV up, which is the classical barrier to capture without light. Any error in HSE06's gap passes into these energies. Stiff modes rule the phonons' mean energy, so the Huang–Rhys factor is a lower bound. This isn't the light of a transition within Pd's own d or f shells, which wasn't calculated. In our tests of an earlier version of this method in GaN, emission peaks were 0.15 to 0.9 eV too low, or 4 to 26% of its gap.", "Where Pd has a partly filled d or f shell, its levels are less sure, since r²SCAN misplaces such a shell. No run was made at a negative charge, since the search stops where PBEsol shows no level of the defect's own for more electrons, so such a state isn't ruled out.", "These numbers aren't settled, and are only for information. With the Fermi level at the valence-band top, the formation energy came out at 2.31 eV at a charge of +4.", "With the Fermi level at the valence-band top, the formation energy is 1.95 eV at a charge of +3. By these runs that charge is never stable, and in a larger cell the defect may not keep it.", "At a charge of +2, where it isn't stable, the last carriers may be the band's own, which only so small a cell holds near the defect.", "The chemical potentials rest on energies at 0 K in r²SCAN+rVV10, by our DFT code, of the elements, the host and any competing phases, each relaxed within its symmetry and searched for lower magnetic states in small cells. Those phases were picked from lists of known and predicted crystals by earlier calculations and learned potentials' estimates, so one may have been missed. Unmeasured cells that seem to be only the host with a little of the guest weren't counted."], "on HSE06": ["Our DFT code then relaxed the perfect cell and six of the defect's structures in HSE06, on the same lattice but without dispersion forces. The perfect cell's atoms hardly moved. The valence-band top is the perfect cell's highest level, moved by HSE06's step from its k-point to the true top, and the gap of 1.6 eV is HSE06's by our DFT code.", "At each structure's end our DFT code searched for a lower electronic state, with the net spin free. The atoms were held in that search, so it can miss a state that is lower only once they have moved. At a charge of +4 it found a state 0.03 eV lower, with a net moment of 0.0 μB, which isn't counted, since a carrier is in a band or a wide orbital there, which gains too much by exchange with itself in so small a cell.", "With r²SCAN+rVV10, VASP also relaxed the states that are stable or nearly so in a larger supercell, of 128 atoms whose images lie 18.4 Å apart, and corrected them likewise. That changed their energies by +0.04 eV at +1 and +0.04 eV at 0. In that cell they and the perfect crystal were last relaxed with four k-points in place of one, which by itself changed their energies by up to 0.02 eV. HSE06 wasn't run in that cell, and its energies at those charges are given the same changes. Any other charge takes the change of the nearest one that was repeated.", "As the Fermi level rises through the gap, the defect's charge goes from +1 to 0. (+1/0) lies 0.24 eV above the valence-band top and 1.34 eV below the conduction-band bottom. No negative state was found to be stable in the gap.", "Counting from the valence-band top, the study from r²SCAN+rVV10's energies, in the same gap, has (+1/0) at 0.34 eV.", "At a charge of +1, with one unpaired electron and 66% of the atoms' spin on one Pd and two Te, it has 3 Te at 2.69 to 2.72 Å and 3 Cd at 2.82 to 2.87 Å. At a charge of 0, it has 3 Te at 2.75 Å and 3 Cd at 2.78 Å.", "In HSE06 some of the charge is in a band at a charge of +3, so that state is left out.", "The defect's own relaxation in HSE06 gained 0.03 eV at +4, 0.04 eV at +2, 0.02 eV at +1 and 0.00 eV at 0.", "At a charge of +1 the defect can capture an electron from the conduction-band bottom, which frees 1.34 eV. The atoms then move, by 3.2 amu^½ Å in mass-weighted distance, and give 0.20 eV to phonons, so the emission peaks at 1.14 eV. Of that relaxation, 0.06 eV is the correction for the cell's size, mostly for the ions' polarisation beyond it. The motion and its forces are only those within the cell. By the forces that set off that motion, the phonons' mean energy is 15 meV, and so the Huang–Rhys factor is 13. That makes the band 0.13 eV wide at half its height in the cold, and 0.24 eV at 300 K. The two states' parabolas cross 1.7 eV up, which is the classical barrier to capture without light. Any error in HSE06's gap passes into these energies. Stiff modes rule the phonons' mean energy, so the Huang–Rhys factor is a lower bound. This isn't the light of a transition within Pd's own d or f shells, which wasn't calculated. This hybrid's light, as it's calculated here, wasn't checked against measurement.", "Where Pd has a partly filled d or f shell, its levels are less sure, since its starting structures and spins come from semilocal functionals, and a hybrid too can misplace such a shell. No run was made at a negative charge, since the search stops where PBEsol shows no level of the defect's own for more electrons, so such a state isn't ruled out."], "on DD-RSH-CAM": ["Our DFT code then relaxed the perfect cell and six of the defect's structures in DD-RSH-CAM, on the same lattice but without dispersion forces. The perfect cell's atoms hardly moved. The valence-band top is the perfect cell's highest level, moved by DD-RSH-CAM's step from its k-point to the true top, and the gap of 2.0 eV is DD-RSH-CAM's by our DFT code. DD-RSH-CAM's share of exact exchange falls from 100% at short range to 13% at long range, which is the inverse of the crystal's electronic permittivity, and is half way between at 0.4 Å.", "At each structure's end our DFT code searched for a lower electronic state, with the net spin free. The atoms were held in that search, so it can miss a state that is lower only once they have moved. At a charge of +4 it found a state 0.07 eV lower, with a net moment of 0.0 μB, which isn't counted, since a carrier is in a band or a wide orbital there, which gains too much by exchange with itself in so small a cell.", "With r²SCAN+rVV10, VASP also relaxed the states that are stable or nearly so in a larger supercell, of 128 atoms whose images lie 18.4 Å apart, and corrected them likewise. That changed their energies by +0.04 eV at +1 and +0.04 eV at 0. In that cell they and the perfect crystal were last relaxed with four k-points in place of one, which by itself changed their energies by up to 0.02 eV. DD-RSH-CAM wasn't run in that cell, and its energies at those charges are given the same changes. Any other charge takes the change of the nearest one that was repeated.", "As the Fermi level rises through the gap, the defect's charge goes from +1 to 0. (+1/0) lies 0.42 eV above the valence-band top and 1.54 eV below the conduction-band bottom. No negative state was found to be stable in the gap.", "Counting from the valence-band top, the study from r²SCAN+rVV10's energies, in HSE06's gap of 1.6 eV, has (+1/0) at 0.34 eV. That puts (+1/0) 1.24 eV below HSE06's conduction-band bottom.", "At a charge of +1, with one unpaired electron and 47% of the atoms' spin on one Pd, it has 3 Te at 2.69 to 2.72 Å and 3 Cd at 2.84 to 2.89 Å. At a charge of 0, it has 3 Te at 2.74 Å and 3 Cd at 2.78 Å.", "In DD-RSH-CAM some of the charge is in a band at a charge of +3, so that state is left out.", "The defect's own relaxation in DD-RSH-CAM gained 0.02 eV at +4, 0.03 eV at +2, 0.04 eV at +1 and 0.01 eV at 0.", "At a charge of +1 the defect can capture an electron from the conduction-band bottom, which frees 1.54 eV. The atoms then move, by 3.4 amu^½ Å in mass-weighted distance, and give 0.23 eV to phonons, so the emission peaks at 1.32 eV. Of that relaxation, 0.06 eV is the correction for the cell's size, mostly for the ions' polarisation beyond it. The motion and its forces are only those within the cell. By the forces that set off that motion, the phonons' mean energy is 15 meV, and so the Huang–Rhys factor is 15. That makes the band 0.14 eV wide at half its height in the cold, and 0.26 eV at 300 K. The two states' parabolas cross 1.9 eV up, which is the classical barrier to capture without light. Any error in DD-RSH-CAM's gap passes into these energies. Stiff modes rule the phonons' mean energy, so the Huang–Rhys factor is a lower bound. This isn't the light of a transition within Pd's own d or f shells, which wasn't calculated. This hybrid's light, as it's calculated here, wasn't checked against measurement.", "Where Pd has a partly filled d or f shell, its levels are less sure, since its starting structures and spins come from semilocal functionals, and a hybrid too can misplace such a shell. No run was made at a negative charge, since the search stops where PBEsol shows no level of the defect's own for more electrons, so such a state isn't ruled out."]}, "run_times": ["HSE06 single point, with a search for lower states, in our DFT code (54 atoms): 20 s on one H200.", "HSE06 relaxation, with a search for lower states, in our DFT code (54 atoms): 15 s on one H200.", "HSE06 band edges of the host in our DFT code (2 atoms): 6 s on 16 vCPUs (AMD EPYC).", "HSE06 relaxation, with a search for lower states, in our DFT code, 6 runs (55 atoms): 1,103 to 4,107 s each on 8 vCPUs (AMD EPYC, Intel Xeon).", "DD-RSH-CAM single point, with a search for lower states, in our DFT code (54 atoms): 27 s on one H200.", "DD-RSH-CAM relaxation, with a search for lower states, in our DFT code (54 atoms): 17 s on one H200.", "DD-RSH-CAM band edges of the host in our DFT code (2 atoms): 8 s on 16 vCPUs (AMD EPYC).", "DD-RSH-CAM relaxation, with a search for lower states, in our DFT code, 6 runs (55 atoms): 1,396 to 12,549 s each on 8 vCPUs (AMD EPYC, Intel Xeon).", "HSE06 single point, with a search for lower states, in our DFT code (55 atoms): 575 s on 8 vCPUs (Intel Xeon).", "DD-RSH-CAM single point, with a search for lower states, in our DFT code (55 atoms): 236 s on 8 vCPUs (AMD EPYC).", "HSE06 single point of a reference in our DFT code (1 atoms): 12 s on 8 vCPUs (AMD EPYC).", "r²SCAN+rVV10 single point, with a search for lower states, in our DFT code, 3 runs (54 to 55 atoms): 55 to 180 s each on 8 vCPUs (AMD EPYC, Intel Xeon).", "r²SCAN+rVV10 single point of a reference in our DFT code (1 atoms): 4 s on 8 vCPUs (Intel Xeon).", "G₀W₀ of the host in our DFT code (2 atoms): 11 s on 16 vCPUs (AMD EPYC).", "G₀W₀ of a doped supercell in our DFT code (55 atoms): 114 s on 16 vCPUs (AMD EPYC)."]}